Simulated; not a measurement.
{"material": "amorphous SiO₂/largely crystalline HfO₂ with an oxide layer of 50% Be and 50% Y", "family": "dipole layers between amorphous silica and largely crystalline hafnia", "design": {"dopant": "Be", "codopant": "Y", "share": 50}, "added_cations_1e14_per_cm2": {"Be": 3.63, "Y": 3.63}, "method": "Learned potentials made this structure. NEP89 quenched the two films, and PET-MAD relaxed them, and then, with every mass set to 25 u, melted the middle of the stack at 5000 K, held it at 3200 K for 4.5 ps, cooled it to 1400 K in 9 ps and then to 100 K, and relaxed it. r²SCAN at 500 eV (PAW, Γ point, dipole correction) then relaxed it for up to 12 steps, towards 0.12 eV/Å. Atoms tagged 0 stayed where the potentials put them, and those tagged 2 moved as one body. The undoped stacks' and crystalline oxides' values were calculated beforehand in the DFT code, with the same PAW files. A threshold shift is the vacuum step of a blank, which is the same stack with a layer of HfO₂, less this stack's.", "check_against_measurements": "This method missed its check: for six elements, differences between mean shifts were 0.32 V off, where 0.25 was allowed and predicting no change gives 0.44. That supports a large change's direction, and not its size. The other quantities are unchecked. No measured shift was compared for Be. Measured with Y alone, in other stacks: −0.14 V for 0.1 nm of its oxide, and −0.22 V for 0.7 nm (Zheng et al., IEEE Transactions on Electron Devices, 2022).", "limits": "There is no silicon channel, gate metal or fixed charge, and the layer was put at the interface by hand. The potentials have no explicit long-range electrostatics. PET-MAD's energies favour large dipoles more than r²SCAN's do, so it probably exaggerates differences between layers. The slab's free faces can set its gap. The melt's height is fixed by an assumed volume for each oxide, which the added thickness mostly repeats.", "note": "This is one small glass. Its step scatters from glass to glass by 0.6 to 1.2 V, depending on the layer, so only the mean of many is a prediction. A state's shares are as the DFT code divides it among the atoms, and another division would give other shares.", "zero_of_the_shifts": "The blank only adds HfO₂ to HfO₂, which should shift nothing, yet its vacuum step lies 0.26 ± 0.05 V from that of the stack with no layer, for an unknown cause. So the zero of these shifts is unsure by about that much, and those from the blank were mostly more negative than the measured ones. This layer's mean shift is negative from the blank and positive from the stack with no layer, so the calculation doesn't show which way it moves a threshold.", "threshold_shift_of_all_cells_V": {"mean": -0.148, "standard_error": 0.07, "cells": 128, "mean_from_the_stack_with_no_layer": 0.117}, "r2SCAN": {"vacuum_step_hafnia_less_silica_eV": -2.446, "slab_gap_eV": 3.765, "highest_filled_state_shares": {"O": 0.95, "Si": 0.04, "Hf": 0.0, "Y": 0.0, "Be": 0.02}, "lowest_empty_state_shares": {"O": 0.4, "Si": 0.0, "Hf": 0.6, "Y": 0.0, "Be": 0.0}, "threshold_shift_V": 0.443, "largest_force_left_eV_per_angstrom": 0.097, "dopants": {"Be": {"effective_coordination_number": 3.33, "oxygen_bond_angstrom": 1.598, "share_of_its_oxygens_on_Si": 0.62, "share_of_its_oxygens_on_Hf": 0.38}, "Y": {"effective_coordination_number": 5.89, "oxygen_bond_angstrom": 2.29, "share_of_its_oxygens_on_Si": 0.29, "share_of_its_oxygens_on_Hf": 0.76}}, "Si_O_Si_bridges": 43, "oxygens_on_one_Si": 11, "O_O_bonds": 0}, "structure_from_the_learned_potentials": {"cell_angstrom": [10.5, 10.5, 29.0], "elements": "O O Si O Si Si Si O O O O Si O O O O O O O Si O Si O Si O Si Si O O Si O Si O O O O O Si O O Si O Si Si O O Si O O O O Si Si O O O Si O Si O O O O O O O O Si O Si Si O Hf O O Hf O Hf O O Hf O Hf O O O O O Hf Hf O O Hf O O O O Hf O O Hf O O O O O O O Hf Hf O O O O Hf O Hf O Hf Hf O O Hf Hf Hf O O Hf O O Hf O Hf O O O O Hf O Hf O O O O Y Be Be O O O O Be O O O O Be Y Y O Y O", "tags": "011100011011011010010101011011011011110001000101111110110001100010011101221111111222212112211211212112111122122121222221122211212222211122112121111111111111111111", "positions_angstrom": [[1.367, 3.552, 9.206], [1.279, 5.238, 11.159], [6.842, 4.89, 9.803], [7.271, 6.805, 13.105], [2.68, 0.043, 7.411], [1.785, 3.06, 7.71], [7.221, 2.867, 6.095], [3.654, 0.72, 11.386], [8.994, 9.658, 11.195], [1.906, 1.447, 7.643], [6.557, 8.635, 11.418], [3.921, 9.532, 14.681], [5.672, 4.278, 8.798], [0.839, 9.922, 12.285], [4.493, 10.376, 15.969], [3.459, 10.0, 8.757], [4.751, 6.824, 12.82], [0.466, 3.497, 6.785], [2.461, 7.602, 8.737], [3.489, 6.769, 13.825], [6.526, 1.433, 5.694], [0.934, 10.239, 13.877], [8.234, 2.994, 7.447], [7.438, 9.872, 10.774], [9.153, 5.465, 6.717], [6.137, 7.141, 11.973], [6.882, 2.405, 11.825], [6.089, 9.77, 6.928], [7.007, 0.878, 11.217], [3.821, 2.17, 11.946], [8.081, 5.749, 9.036], [0.017, 9.144, 11.061], [3.214, 3.377, 11.022], [5.876, 3.805, 6.308], [2.433, 10.347, 14.513], [0.142, 7.573, 11.388], [6.204, 6.029, 10.792], [1.673, 3.745, 10.737], [10.291, 7.312, 8.03], [7.688, 7.738, 7.506], [4.943, 3.433, 7.619], [0.462, 1.383, 14.054], [8.811, 6.591, 7.838], [9.366, 3.856, 6.565], [3.839, 0.305, 6.264], [3.808, 8.573, 10.883], [5.399, 0.698, 6.66], [6.391, 5.067, 14.95], [10.035, 5.815, 13.116], [6.356, 7.65, 15.51], [0.114, 9.199, 14.791], [0.772, 6.352, 12.196], [9.962, 5.318, 14.648], [5.242, 8.067, 8.718], [7.284, 3.592, 10.732], [2.047, 6.806, 13.086], [3.756, 8.474, 9.289], [8.5, 3.417, 5.176], [6.584, 8.789, 8.095], [5.318, 2.641, 12.279], [1.388, 1.539, 19.689], [1.533, 9.385, 7.115], [3.312, 3.668, 7.408], [7.314, 9.8, 9.144], [9.2, 3.995, 15.276], [0.505, 9.265, 9.508], [5.182, 1.82, 7.85], [1.218, 2.601, 13.215], [7.667, 2.515, 13.228], [7.109, 6.533, 14.683], [1.046, 8.33, 8.294], [0.788, 2.715, 11.678], [8.5, 9.617, 22.29], [5.002, 0.553, 23.817], [3.456, 6.525, 18.083], [1.639, 0.001, 18.411], [1.422, 9.354, 20.166], [5.057, 5.357, 18.587], [8.524, 6.85, 19.929], [5.018, 9.346, 20.136], [8.214, 0.026, 17.957], [10.247, 5.485, 22.008], [1.495, 4.366, 22.294], [3.25, 0.229, 22.006], [3.248, 5.476, 21.999], [8.508, 3.991, 20.152], [10.25, 0.234, 21.998], [6.696, 6.679, 17.995], [10.256, 2.763, 19.784], [6.749, 6.952, 23.39], [1.497, 0.551, 23.818], [3.21, 9.253, 18.24], [4.907, 0.026, 18.431], [1.495, 2.993, 23.768], [6.667, 3.978, 18.115], [8.702, 1.521, 19.367], [4.994, 2.995, 23.772], [10.463, 2.56, 16.221], [3.247, 2.951, 21.812], [8.361, 8.765, 16.731], [6.767, 2.626, 19.614], [8.496, 5.805, 23.824], [0.036, 9.259, 17.931], [3.54, 3.993, 18.229], [1.465, 6.834, 19.772], [5.004, 1.53, 19.912], [10.248, 8.208, 21.811], [6.748, 8.206, 21.807], [6.777, 7.96, 19.717], [10.249, 6.955, 23.396], [4.999, 5.803, 23.813], [5.058, 6.778, 20.04], [10.25, 2.958, 21.81], [10.198, 3.676, 17.944], [3.25, 6.95, 23.387], [3.249, 8.202, 21.803], [10.25, 1.701, 23.392], [6.75, 0.234, 22.0], [6.75, 1.699, 23.396], [3.288, 2.698, 19.687], [3.338, 1.317, 18.046], [8.5, 0.551, 23.818], [1.499, 9.616, 22.289], [3.249, 1.7, 23.396], [10.274, 7.959, 19.651], [5.085, 4.059, 20.198], [8.498, 8.247, 23.764], [3.24, 7.828, 19.69], [4.998, 8.244, 23.761], [8.501, 2.993, 23.766], [4.998, 4.362, 22.293], [6.75, 5.481, 22.002], [8.499, 4.368, 22.296], [3.493, 5.311, 14.672], [8.773, 1.444, 16.47], [8.432, 9.396, 19.852], [1.501, 8.245, 23.762], [5.0, 9.616, 22.29], [2.844, 2.335, 13.362], [10.056, 7.965, 16.258], [1.501, 5.804, 23.82], [6.437, 9.178, 18.011], [6.744, 2.954, 21.815], [1.49, 4.049, 20.083], [3.259, 1.815, 15.823], [4.882, 4.524, 14.967], [4.045, 9.794, 11.814], [0.72, 5.929, 15.546], [1.089, 1.036, 16.758], [1.845, 3.623, 16.253], [10.2, 6.685, 17.888], [6.85, 8.056, 16.887], [4.618, 9.689, 13.273], [0.933, 3.96, 14.036], [8.75, 6.46, 15.248], [3.498, 7.966, 14.927], [1.93, 4.725, 15.11], [7.172, 2.855, 15.228], [8.466, 5.325, 18.364], [4.961, 3.069, 15.42], [1.644, 5.24, 18.087], [6.569, 1.199, 18.0]]}, "structure_after_r2SCAN": {"cell_angstrom": [10.5, 10.5, 29.0], "elements": "O O Si O Si Si Si O O O O Si O O O O O O O Si O Si O Si O Si Si O O Si O Si O O O O O Si O O Si O Si Si O O Si O O O O Si Si O O O Si O Si O O O O O O O O Si O Si Si O Hf O O Hf O Hf O O Hf O Hf O O O O O Hf Hf O O Hf O O O O Hf O O Hf O O O O O O O Hf Hf O O O O Hf O Hf O Hf Hf O O Hf Hf Hf O O Hf O O Hf O Hf O O O O Hf O Hf O O O O Y Be Be O O O O Be O O O O Be Y Y O Y O", "tags": "011100011011011010010101011011011011110001000101111110110001100010011101221111111222212112211211212112111122122121222221122211212222211122112121111111111111111111", "positions_angstrom": [[1.367, 3.552, 9.206], [1.517, 5.266, 11.104], [6.864, 4.873, 9.772], [7.439, 6.736, 12.938], [2.68, 0.043, 7.411], [1.785, 3.06, 7.71], [7.221, 2.867, 6.095], [3.811, 0.704, 11.345], [9.048, 9.635, 11.213], [1.906, 1.447, 7.643], [6.62, 8.63, 11.376], [4.136, 9.478, 14.588], [5.672, 4.278, 8.798], [0.983, 9.926, 12.181], [4.748, 10.311, 15.858], [3.459, 10.0, 8.757], [4.885, 6.819, 12.771], [0.466, 3.497, 6.785], [2.461, 7.602, 8.737], [3.618, 6.75, 13.745], [6.526, 1.433, 5.694], [1.158, 10.178, 13.768], [8.234, 2.994, 7.447], [7.503, 9.873, 10.759], [9.153, 5.465, 6.717], [6.241, 7.122, 11.891], [7.005, 2.416, 11.795], [6.089, 9.77, 6.928], [7.104, 0.884, 11.206], [3.965, 2.166, 11.866], [8.081, 5.749, 9.036], [0.068, 9.134, 11.051], [3.347, 3.338, 10.911], [5.876, 3.805, 6.308], [2.658, 10.318, 14.395], [0.218, 7.564, 11.376], [6.195, 6.012, 10.724], [1.81, 3.753, 10.689], [10.291, 7.312, 8.03], [7.688, 7.738, 7.506], [4.943, 3.433, 7.619], [0.641, 1.299, 13.961], [8.811, 6.591, 7.838], [9.366, 3.856, 6.565], [3.839, 0.305, 6.264], [3.819, 8.558, 10.881], [5.399, 0.698, 6.66], [6.55, 5.034, 14.809], [10.201, 5.679, 12.975], [6.578, 7.625, 15.325], [0.367, 9.103, 14.648], [0.915, 6.347, 12.121], [10.122, 5.2, 14.512], [5.242, 8.067, 8.718], [7.372, 3.598, 10.692], [2.161, 6.84, 13.037], [3.756, 8.474, 9.289], [8.5, 3.417, 5.176], [6.584, 8.789, 8.095], [5.44, 2.664, 12.237], [1.688, 1.371, 19.504], [1.533, 9.385, 7.115], [3.312, 3.668, 7.408], [7.314, 9.8, 9.144], [9.328, 3.96, 15.269], [0.505, 9.265, 9.508], [5.182, 1.82, 7.85], [1.35, 2.535, 13.122], [7.809, 2.523, 13.185], [7.297, 6.472, 14.516], [1.046, 8.33, 8.294], [0.907, 2.725, 11.612], [8.821, 9.435, 22.039], [5.323, 0.37, 23.566], [3.778, 6.361, 17.843], [1.931, -0.149, 18.204], [1.731, 9.192, 19.933], [5.378, 5.197, 18.319], [8.835, 6.674, 19.684], [5.317, 9.171, 19.891], [8.522, -0.122, 17.716], [10.568, 5.303, 21.758], [1.816, 4.184, 22.043], [3.571, 0.047, 21.755], [3.569, 5.294, 21.748], [8.807, 3.827, 19.901], [10.571, 0.052, 21.747], [7.022, 6.528, 17.738], [10.56, 2.589, 19.544], [7.07, 6.77, 23.14], [1.818, 0.369, 23.568], [3.501, 9.098, 18.007], [5.204, -0.13, 18.176], [1.816, 2.811, 23.518], [6.995, 3.797, 17.808], [9.015, 1.349, 19.133], [5.315, 2.812, 23.521], [10.7, 2.462, 15.995], [3.568, 2.768, 21.561], [8.655, 8.613, 16.531], [7.08, 2.47, 19.356], [8.818, 5.623, 23.574], [0.342, 9.113, 17.701], [3.864, 3.819, 18.0], [1.796, 6.682, 19.555], [5.327, 1.372, 19.666], [10.569, 8.026, 21.561], [7.069, 8.024, 21.557], [7.105, 7.785, 19.474], [10.57, 6.773, 23.146], [5.32, 5.621, 23.563], [5.389, 6.598, 19.786], [10.571, 2.776, 21.56], [10.502, 3.549, 17.752], [3.571, 6.768, 23.136], [3.57, 8.02, 21.552], [10.571, 1.519, 23.141], [7.071, 0.051, 21.75], [7.071, 1.517, 23.145], [3.594, 2.533, 19.457], [3.61, 1.162, 17.868], [8.821, 0.369, 23.567], [1.82, 9.434, 22.039], [3.57, 1.517, 23.146], [10.587, 7.796, 19.415], [5.439, 3.901, 19.934], [8.819, 8.065, 23.513], [3.575, 7.668, 19.438], [5.319, 8.062, 23.51], [8.822, 2.811, 23.515], [5.319, 4.18, 22.042], [7.071, 5.299, 21.751], [8.82, 4.186, 22.045], [3.631, 5.256, 14.517], [9.052, 1.318, 16.273], [8.755, 9.225, 19.633], [1.822, 8.063, 23.512], [5.321, 9.434, 22.039], [2.975, 2.35, 13.271], [10.349, 7.814, 16.058], [1.822, 5.622, 23.569], [6.746, 9.036, 17.803], [7.065, 2.772, 21.564], [1.814, 3.883, 19.852], [3.496, 1.78, 15.704], [5.06, 4.48, 14.768], [4.178, 9.773, 11.76], [0.905, 5.848, 15.363], [1.333, 0.984, 16.625], [2.11, 3.554, 16.089], [10.524, 6.539, 17.694], [7.16, 7.935, 16.685], [4.822, 9.642, 13.184], [0.972, 3.825, 14.022], [8.939, 6.382, 15.072], [3.66, 7.93, 14.868], [2.111, 4.66, 14.973], [7.338, 2.796, 15.216], [8.795, 5.161, 18.082], [5.148, 3.042, 15.272], [1.947, 5.085, 17.907], [6.87, 1.059, 17.744]]}, "run_times": ["melt and quench of 2 cells with the learned potential PET-MAD, 64 runs (162 atoms): 2,547 to 5,842 s each on 4 vCPUs (AMD EPYC, Intel Xeon).", "r²SCAN relaxation, 128 runs (162 atoms): 96 to 943 s each on 16 vCPUs (AMD EPYC, Intel Xeon).", "HSE06 single point, 4 runs (162 atoms): 410 to 901 s each on 16 vCPUs (AMD EPYC, Intel Xeon)."]}